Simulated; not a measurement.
{"formula": "HgIF", "space_group": "P2_1/m", "property": "relaxed structure and formation energy", "method": {"name": "r²SCAN+rVV10", "program": "our DFT code", "known_error": "On layered crystals in our tests, it missed measured formation enthalpies by 0.08 eV per atom and volumes by 1.9% on average; but in 131 F-rich crystals, r²SCAN+rVV10, mostly without a U, made every volume smaller than the measured one, by 6% on average. Its competing phases and elements may have used any of our builds. Put on one zero, their energies agreed within 0.13 meV per atom in nine of ten, but about one magnetic run in fifty ended in another state."}, "notes": ["The values with spin–orbit coupling rest on a further run, with no atom moved. All the others leave it out. In our tests on six compounds, our DFT code and VASP differed by 0.01 eV per atom on average in the coupling's effect on the formation energy.", "The hull is built from a list of measured and predicted phases of these elements, in the same method. Most of those were relaxed by a learned potential and then loosely by DFT, which in a few left the potential's cell as it was.", "The formation energy is relative to solid Hg, solid I₂ and F₂ molecules.", "The gap of a halide in r²SCAN+rVV10 is typically 25 to 35% too narrow, by our tests.", "With spin–orbit coupling a gap in r²SCAN+rVV10 is usually too narrow, so it needn't be nearer the real one than the gap without."], "values": {"formation_energy_eV_per_atom": -0.981, "energy_above_hull_meV_per_atom": 16, "cohesive_energy_eV_per_atom": 2.01, "band_gap_eV": 1.13, "gap_is_direct": false, "least_direct_gap_eV": 1.28, "density_g_per_cm3": 7.51, "volume_Å3_per_atom": 25.53, "magnetic_order": "none", "formation_energy_with_spin_orbit_eV_per_atom": -0.968, "band_gap_with_spin_orbit_eV": 0.94, "least_direct_gap_with_spin_orbit_eV": 1.07, "dimensions_of_bonding": 2, "is_polar": false, "nearest_neighbours_Å": {"Hg–F": 2.24, "Hg–I": 2.81}, "neighbours": {"Hg": "4 F (1 at 2.24, 1 at 2.46 and 2 at 2.58 Å) and 2 I at 2.81 Å", "I": "2 Hg at 2.81 Å (95° apart)", "F": "4 Hg (1 at 2.24, 1 at 2.46 and 2 at 2.58 Å)"}, "shortest_distances_of_other_pairs_Å": {"Hg–Hg": 3.92}, "lowest_mixture_of_other_formulas": [{"formula": "HgF2", "space_group": "Pnma", "share_of_atoms": 0.5, "formation_energy_eV_per_atom": -1.662, "structure_is_from": "the Materials Project"}, {"formula": "HgI2", "space_group": "Cmc2_1", "share_of_atoms": 0.5, "formation_energy_eV_per_atom": -0.332, "structure_is_from": "the Materials Project"}], "energy_above_that_mixture_meV_per_atom": 16}, "structure": {"cell": {"a": 4.113, "b": 4.132, "c": 9.128, "beta": 99.05}, "sites": [["Hg", "2e", 0.1874, 0.25, 0.3513], ["I", "2e", 0.6669, 0.25, 0.8362], ["F", "2e", 0.7628, 0.25, 0.4773]], "relaxed_in": "r²SCAN+rVV10", "before_relaxation": {"source": "a calculated one from the Alexandria database", "space_group": "P-1", "cell": {"a": 4.496, "b": 4.688, "c": 9.495, "alpha": 89.41, "beta": 79.03, "gamma": 89.79}, "sites": [["Hg", "2i", 0.1716, 0.2526, 0.3498], ["I", "2i", 0.2899, 0.7448, 0.8332], ["F", "2i", 0.165, 0.7506, 0.4452]]}}, "notes_on_the_results": {"notes": ["DFT reaches this structure both by itself and after a learned potential has taken the relaxation's first steps. No distortion of lower symmetry was looked for, except any that an order of spins or orbitals brings, so the crystal may be unstable against one.", "The crystal's relaxation began in space group P-1 with 6 atoms in the primitive cell, and ended within 0.03 Å of the higher symmetry of space group P2_1/m.", "Through its 2 I and 4 F, Hg shares edges with 6 Hg, and corners with 2 Hg (Hg–F–Hg 122°).", "The strongest bonds, judged by their lengths, form layers, and the shortest contact between those is I–I at 4.05 Å.", "The HgF₂ in the mixture lies 8 meV per atom below a measured form, which is in space group Fm-3m (COD 1010580).", "Another structure of this formula, one from Alexandria in space group P2_1/m too, lies 1 meV per atom above the crystal, which counts as a tie, and its volume is about 9% larger.", "No moments survive from a start with parallel spins.", "The band gap is indirect, from a point near k = (0.19, 0, −0.5) to Γ. The least direct gap lies at Γ. Here k is in the reciprocal axes of the conventional cell."]}, "run_times": {"relaxation_and_ground_state": ["The learned potential PET-MAD, first guess at the structure, which DFT may not use (6 atoms): 16 s on 4 vCPUs (Intel Xeon).", "Our DFT code, r²SCAN+rVV10 single point, 3 runs (6 atoms): from 6 s (40 k-points) to 12 s (50 k-points, spin-polarised) on 4 vCPUs, summing to 29 s.", "Our DFT code, r²SCAN+rVV10 relaxation, 7 runs (6 atoms): from 7 s (50 k-points, 2 steps) to 2.1 min (40 k-points, 22 steps) on 4 vCPUs, summing to 5.4 min.", "Our DFT code, r²SCAN+rVV10 relaxation (6 atoms, 60 k-points, 18 steps): 12 s on 16 vCPUs (AMD EPYC).", "Our DFT code, r²SCAN+rVV10 single point with band energies (6 atoms, 60 k-points, bands at 227 k-points): 6 s on 16 vCPUs (AMD EPYC).", "Our DFT code, r²SCAN+rVV10 single point with band energies, 2 runs (6 atoms, 60 k-points): 7 s (bands at 15 k-points) and 8 s (bands at 30 k-points) on 4 vCPUs (Intel Xeon).", "Our DFT code, r²SCAN+rVV10+SOC single point with band energies, 2 runs (6 atoms, 40 k-points): 6 s (with a search for the band edges over many further k-points) and 14 s (bands at 14 k-points) on 16 vCPUs.", "Together these used 36 vCPU-minutes."]}}